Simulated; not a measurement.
{"formula": "Co6NiRh", "space_group": "P-6m2", "property": "electric field gradients and quadrupole couplings", "method": {"name": "r²SCAN", "program": "our DFT code", "known_error": "In our tests on 74 crystals, none a known magnet or with a U, 83 quadrupole couplings lay typically 10% from the measured ones, but small ones can be far off, and in four salts with nearly degenerate d orbitals Fe's Mössbauer splittings were mostly 1.6 to 3 times too large."}, "notes": ["The gradients are for atoms at rest. Vzz is the tensor's principal value of largest size. A coupling is the size of eQVzz/h, for the isotope's tabulated quadrupole moment Q (Stone, IAEA, INDC(NDS)-0833, 2021). A site's number counts its element's sites in the structure's order.", "The gradient at Ni is less sure than the known error says. In our repeats of gradients over 0.3 × 10²¹ V/m² that passed our other checks, our DFT code's and VASP's sizes differed by over a quarter at 17 of 48 sites of Ni and 12 of 44 of Ir, against 4% of all others.", "The gradients are those of the magnetic state, whose order, uneven filling of the orbitals or slight distortion can give a site a gradient or an asymmetry that the structure's symmetry forbids. Where it makes a site's atoms differ, the largest is given. An NQR line leaves out the hyperfine field of that order, which would split it.", "The remaining notes are on the crystal's structure and ground state.", "r²SCAN puts the magnetic metals Cr, Fe and Co too low in energy beside many of their compounds, so one that has been made can seem unstable, most of all where that element is among its competing phases.", "r²SCAN can give a metal moments that are too large, or that the real one lacks, and can choose the wrong order."], "caution": "Some of these results are doubtful; see the notes after them.", "values": {"sites": {"Co1": {"Vzz_1e21_V_per_m2": 2.01, "asymmetry": 0.64, "Vzz_axis": "at right angles to c (towards a neighbouring Ni)", "isotope": "59Co", "quadrupole_coupling_size_MHz": 20.4, "highest_NQR_line_MHz": 4.18}, "Co2": {"Vzz_1e21_V_per_m2": -1.51, "asymmetry": 0.59, "Vzz_axis": "at right angles to c (towards a neighbouring Rh)", "isotope": "59Co", "quadrupole_coupling_size_MHz": 15.4, "highest_NQR_line_MHz": 3.17}, "Ni": {"Vzz_1e21_V_per_m2": 0.46, "asymmetry": 0.0, "isotope": "61Ni", "quadrupole_coupling_size_MHz": 1.8, "highest_NQR_line_MHz": 0.898}, "Rh": {"Vzz_1e21_V_per_m2": -0.83, "asymmetry": 0.0}}}, "structure": {"cell": {"a": 5.049, "c": 4.042}, "sites": [["Co", "3j", 0.5067, 0.4933, 0], ["Co", "3k", 0.8321, 0.1679, 0.5], ["Ni", "1a", 0, 0, 0], ["Rh", "1d", "1/3", "2/3", 0.5]], "relaxed_in": "r²SCAN", "starting_structure": "a calculated one from the Alexandria database"}, "ground_state": {"method": "r²SCAN", "program": "our DFT code", "energy_above_hull_meV_per_atom": 31, "magnetic_order": "ferromagnetic"}, "notes_on_the_results": {"notes": ["By Löwdin's projections, Co1's d orbitals hold 7.74 electrons, and dxy + dx²−y² − (dxz + dyz)/2 − dz² is +0.02, with z along the axis of Vzz; Co2's d orbitals hold 7.74 electrons, and dxy + dx²−y² − (dxz + dyz)/2 − dz² is 0.00, with z along the axis of Vzz. These counts move charge from anions to cations, so they compare only between sites with like neighbours, and to about 0.03 electron. A positive imbalance makes Vzz more positive, but uneven p orbitals, which aren't counted, often outweigh it.", "At Ni and Rh, a coarser mesh of k-points may change the gradient by up to a quarter, or by 0.04 × 10²¹ V/m² where it is small.", "The remaining notes are on the crystal's structure and ground state.", "The ground state leaves out spin–orbit coupling, which is strong on Rh, and can change or remove the moments, and with them the order and any gap."]}, "run_times": {"this_property": ["Our DFT code, r²SCAN single point with electric field gradients, 2 runs (8 atoms, spin-polarised): 56 s (2,704 k-points) and 97 s (5,120 k-points) on 16 vCPUs (AMD EPYC).", "Our DFT code, r²SCAN single point (8 atoms, 1,200 k-points, spin-polarised): 1.9 min on 4 vCPUs (AMD EPYC).", "Together these used 49 vCPU-minutes."]}}